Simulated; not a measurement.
{"formula": "Cr3Al", "space_group": "Pm-3n", "property": "surface energy and work function", "of": {"face": "(1 1 1)", "termination": "half a plane of Cr, with Al at 0.70 Å beneath it as cut"}, "method": {"name": "r²SCAN on a slab", "program": "dft", "known_error": "In our r²SCAN tests on four faces of Fe and Ni, work functions were 0.25 to 1.0 eV too low, and Fe's mean surface energy matched measurement; other magnets' are untested."}, "notes": ["The slab was started in the crystal's magnetic order, and no other was tried at the face.", "The surface stress is rough: in our test on one face of a metal, it went from 0.8 to 1.9 N/m with the mesh and the thickness.", "The moments are sizes, for each element's outermost atoms, however deep those lie. Each is within a sphere whose radius is about 0.4 of its atom's shortest bond, so a change in that bond at the face changes the value by that alone.", "The cut leaves half of one plane on each side, and a face that ends in a whole plane can have very different values.", "The cut breaks 36.3 Cr–Cr (2.45 to 3.13 Å) and 29.0 Cr–Al (2.67 to 2.79 Å) bonds per nm², for the two new faces together.", "The slab is bare and stoichiometric. A learned potential (PET-OMat) chose its cut and starting positions, from which r²SCAN relaxed it. A reconstruction may have been missed, and no other thickness was tried.", "The remaining notes are on the crystal's structure and ground state.", "r²SCAN puts the magnetic metals Cr, Fe and Co too low in energy beside many of their compounds, so one that has been made can seem unstable, most of all where that element is among its competing phases.", "r²SCAN can give a metal moments that are too large, or that the real one lacks, and can choose the wrong order.", "r²SCAN's large moments on Cr made several metals' volumes over 5% too large in our tests."], "caution": "The crystal's structure or ground state is in some doubt; see the notes after the results.", "structure": {"cell": {"a": 4.88}, "sites": [["Cr", "6c", 0.25, 0, 0.5], ["Al", "2a", 0, 0, 0]], "relaxed_in": "r²SCAN", "starting_structure": "a calculated one from the Alexandria database", "slab": {"atoms": 64, "thickness_A": 11.2, "surface_cell": {"a": 6.88, "b": 12.02, "gamma": 90.0}}}, "values": {"surface_energy_J_per_m2": 1.96, "work_function_eV": 4.08, "tensile_surface_stress_averaged_over_directions_N_per_m": 0.9, "outer_atoms_move_out_from_slab_middle_A": {"Cr": -0.12}, "moment_within_spheres_of_topmost_atoms_μB": {"Cr": 3.55}, "their_moment_within_spheres_in_the_crystal_μB": {"Cr": 2.94}}, "ground_state": {"method": "r²SCAN", "program": "dft", "energy_above_hull_meV_per_atom": 141, "magnetic_order": "antiferromagnetic"}, "notes_on_the_results": {"notes": ["Another cut of this face gives 1.97 J/m².", "The remaining notes are on the crystal's structure and ground state.", "In its magnetic order, a distortion strains the crystal by up to 0.6% and shifts atoms by up to 0.09 Å, which is averaged out in the structure that is given."]}, "run_times": {"this_property": ["The learned potential PET-OMat, first guess at the structure, which DFT may not use (8 atoms): 9 s on 4 vCPUs (AMD EPYC).", "The learned potential PET-OMat, screening and relaxations of candidate slabs, 3 runs (at most 96 atoms): from 65 s (1 face) to 2.8 min (8 faces) on 16 vCPUs, summing to 5.1 min.", "r²SCAN relaxation in a fixed cell, 6 runs (spin-polarised, cell with vacuum): from 56 s (24 atoms, 48 k-points, 7 steps) to 7.3 min (64 atoms, 18 k-points, 7 steps) on 16 vCPUs, summing to 24 min.", "r²SCAN single point, 8 runs (spin-polarised): from 60 s (16 atoms, 960 k-points) to 12 min (64 atoms, 40 k-points, cell with vacuum) on 16 vCPUs, summing to 36 min.", "r²SCAN single point, 3 runs (spin-polarised): from 7 s (16 atoms, 896 k-points) to 9 s (48 atoms, 48 k-points, cell with vacuum) on one H100 GPU, summing to 24 s.", "Together these used 17 vCPU-hours and 24 s of an H100.", "These runs were for 6 cuts of its faces together."]}}